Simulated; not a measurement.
{"material": "rutile TiO₂ with 5 Hf for Ti in 8 formula units, with its cations in a quasi-random order, stress-free", "wanted": "its permittivity, soft modes and gap, as a capacitor's dielectric", "series": ["rutile TiO₂ with 5 M for Ti in 8 formula units, with its cations in a quasi-random order, stress-free: M changes", "rutile TiO₂ with n times 1 Hf for Ti, with its cations in a quasi-random order, stress-free: the share changes"], "method": "Plane-wave PAW DFT in VASP 6.6.1 (a patched build, r10), at 0 K and without spin, in a neutral periodic cell, Ti₃Hf₅O₁₆. It has a cutoff of 600 eV, mostly the GW potentials, a correction for Pulay stress, and 16 k-points, moved a quarter of a step off Γ. Its cations' order is the one in that cell whose pair correlations are nearest to a random alloy's. The learned potential PET-MAD searched for distortions from 34 shaken starts, and PBEsol relaxed its lowest minimum. As the cell repeats, its remaining Ti atoms form endless rows of sites under 4.7 Å apart. Each functional relaxed the atoms and the lattice itself, and went on downhill wherever a vibration at Γ was unstable, alone or with a strain, whose stiffness was taken from the learned potential. So only distortions with this cell's period were tried. Force constants are by central differences: along all 69 directions in PBEsol, and along the soft and polar ones (10 in r²SCAN+rVV10 and 10 in the LDA) in the others, with PBEsol's between the rest. Optical permittivities and Born charges are by perturbation theory, which VASP doesn't have for meta-GGAs. So each permittivity that is labelled r²SCAN+rVV10 has that functional's structure and forces, but PBEsol's optical part and Born charges on that structure. For fields of 1 MV/cm, the atoms are relaxed at fixed strain under the field's forces on their zero-field Born charges, with the symmetry that the field leaves. Gaps are on a finer mesh through Γ. A hybrid's is for the r²SCAN+rVV10 structure, as PBEsol's gap there plus the hybrid's change from it on a coarse mesh. The dielectric-dependent hybrid is PBE0 with its share of exact exchange set to 1 over PBEsol's mean optical permittivity there.", "definitions": "Permittivities are relative and at fixed strain, for one domain with classical ions at 0 K, and have no part from moving walls, hopping defects or carriers. a, b and c are the conventional axes of the ideal rutile structure, as this cell deforms them. Where it shears them, values along a, b and c are along the three perpendicular directions that lie nearest to them. A mean is a third of the trace. A numerical range is for every force constant being 0.1 eV/Å² stiffer or softer, and a permittivity is given as over a value where a direction that carries a dipole is too flat to resolve. The permittivity between two fields is the change in electric displacement over the change in field, each applied to the relaxed cell. An axis's soft mode is the lowest transverse vibration that gives at least a tenth of the ions' permittivity along it, or else the one that gives most. Where several give about a tenth, a slight change in the forces can change which that is. A negative frequency is an imaginary one. A polar distortion is one that allows a polarisation which the ions on their ideal sites wouldn't, and may be only a dopant's off-centring. Shifts are from the nearest ideal sites, less the anions' mean shift. Their polarisation has no part from the electrons, and includes that of the atoms that move around a dopant or vacancy, which isn't ferroelectricity. Space groups hold within 0.012 Å, and coordinations are Hoppe's effective ones. A cell's framework is the bonds of the cations on Ti's sites, up to 1.3 times each one's mean length. The cell counts as its phase while it keeps most of the ideal framework's bonds, gains few others, and keeps roughly its shape, so it may be tilted, distorted, or rebuilt around a dopant.", "known_errors": ["Against measurements, where the first method is judged by marks that were set beforehand. In these checks alone, a cell with any polar distortion counts as having a 1/ε of 0, since none of the measured crystals is ferroelectric.", "1/ε of rutile, anatase, SnO₂ and GeO₂ at room temperature, in r²SCAN+rVV10, PBEsol and the LDA: 7 values are off by a mean 27%, 31% and 21%, or with signs −23%, −31% and −19% (mark 20%). That misses.", "1/ε of rutile, titanates and BaZrO₃ under 50 K, in r²SCAN+rVV10, PBEsol and the LDA: 6 values are off by a mean 32%, 49% and 31%, or with signs −27%, −49% and −2.7% (mark 20%). That misses.", "1/ε between undoped oxides or their axes, in r²SCAN+rVV10, PBEsol and the LDA: 20 changes are off by 23%, 24% and 26% of their mean size (mark 50%); the sign is right in 20, 20 and 20 of 20 (mark 80%). That passes. Scored again afterwards, with each polar cell's own permittivity: 20 changes are off by 24%, 26% and 26% of their mean size; the sign is right in 20, 19 and 20 of 20.", "1/ε with doping or alloying, in rutile, perovskites and MgO, where Al in rutile has only a sign, in r²SCAN+rVV10, PBEsol and the LDA: 7 changes are off by 132%, 122% and 136% of their mean size (mark 50%); the sign is right in 8, 5 and 7 of 10 (mark 80%). That misses. Scored again afterwards, with each polar cell's own permittivity: 7 changes are off by 62%, 72% and 63% of their mean size; the sign is right in 8, 6 and 7 of 10.", "SrTiO₃'s permittivity between ±1 MV/cm at room temperature, from a fit that is probably extrapolated, and which of two directions in rutile a field lowers more, in r²SCAN+rVV10, PBEsol and the LDA: 1 value is off by 39%, 54% and 17%, or with signs 39%, 54% and 17% (mark 30%); the sign is right in 1, 1 and 1 of 1 (mark 100%). That misses.", "Undoped oxides' soft modes at room temperature, in r²SCAN+rVV10, PBEsol and the LDA: 11 values are off by a mean 17%, 27% and 15%, or with signs −14%, −27% and −9% (mark 15%). That misses.", "Undoped oxides' lattice constants at room temperature, in r²SCAN+rVV10, PBEsol and the LDA: 12 values are off by a mean 0.2%, 0.3% and 1.2%, or with signs −0.2%, −0.3% and −1.2% (mark 0.5%). That passes.", "Undoped oxides' optical permittivity, which for the first method is PBEsol's on its structure, in r²SCAN+rVV10, PBEsol and the LDA: 7 values are off by a mean 15%, 16% and 15%, or with signs 15%, 16% and 15% (mark 10%). That misses.", "Undoped oxides' gaps, mostly optical ones, in HSE06, the dielectric-dependent hybrid, r²SCAN+rVV10, PBEsol and the LDA: 18 values are off by a mean 8%, 6%, 29%, 42% and 40%, or with signs −2.6%, 3.0%, −29%, −42% and −40% (mark 10%); 11 changes are off by 38%, 20%, 38%, 48% and 43% of their mean size (mark 50%); the sign is right in 10, 11, 10, 9 and 10 of 11 (mark 80%). That passes.", "Undoped rutile TiO₂ is much too soft here. Its permittivity in r²SCAN+rVV10 is about 270 along a and 440 along c, against a measured 90 and 167 at room temperature, and 115 and 251 at 4 K (Samara and Peercy). So it probably turns polar too readily with strain or dopants. In PBEsol even the stress-free crystal distorts, by its vibration at (½, ½, ¼), which the real one doesn't.", "A ferroelectric cell's permittivity is that of one frozen domain. So a dopant or strain that makes it more polar can lower it here, and yet raise it at room temperature, by bringing the Curie point nearer. No such permittivity has a check against measurements.", "A finer k-mesh moved a soft mode's force constant by up to 0.1 eV/Å² in rutile, anatase and SrTiO₃, which is about 3% of a permittivity of 100, and 30% of one of 1,000. Equivalent axes can differ by as much. Four cases were repeated whole on finer meshes, which moved their gaps by under 1%.", "In the first 63 repeats in Quantum ESPRESSO, with other potentials, PBEsol's 1/ε differed by a median 3%. Soft crystals differed more: KTaO₃'s permittivity was about 330 here and 2,500 there, and BaO's 109 and 75.", "A doped cell is one arrangement, and not an average over them. So the arrangement, and the cell's shape, can decide the sign of a change, and of a trend with the share.", "The learned potential slightly favours polar forms. Of the first 135 cells that were searched again from another seed, two ended lower, by 1 and 4 meV per formula unit. "], "doubts": ["Some of these results are doubtful; see the notes after them."], "static_permittivity_along_a_b_c": {"r²SCAN+rVV10": [39.2, 39.2, 49.2], "PBEsol": [43.0, 43.0, 53.8], "LDA": [40.7, 40.7, 49.0]}, "mean_static_permittivity": {"r²SCAN+rVV10": 42.5, "PBEsol": 46.6, "LDA": 43.4}, "principal_static_permittivities": {"r²SCAN+rVV10": [29.1, 49.2, 49.2], "PBEsol": [29.2, 53.8, 56.9], "LDA": [31.4, 49.0, 49.9]}, "optical_permittivity_along_a_b_c": {"PBEsol on the r²SCAN+rVV10 structure": [5.33, 5.33, 6.18], "PBEsol": [5.29, 5.29, 6.15], "LDA": [5.38, 5.38, 6.23]}, "along c (the most polarisable axis in PBEsol)": {"static_permittivity's_numerical_range": {"r²SCAN+rVV10": [48.5, 49.9], "PBEsol": [52.9, 54.8], "LDA": [48.3, 49.6]}, "permittivity_between_fields_of_±1_MV_per_cm": {"r²SCAN+rVV10": 49.0, "PBEsol": 53.6, "LDA": 48.9}, "polarisation_gained_in_each_field_uC_per_cm2": {"r²SCAN+rVV10": [4.25, 4.25], "PBEsol": [4.66, 4.66], "LDA": [4.24, 4.24]}, "energy_stored_in_each_field_J_per_cm3": {"r²SCAN+rVV10": [2.11, 2.11], "PBEsol": [2.32, 2.32], "LDA": [2.12, 2.12]}}, "soft_mode_along_a_b_c_per_cm": {"r²SCAN+rVV10": [196, 196, 252], "PBEsol": [184, 184, 92], "LDA": [191, 191, 253]}, "its_share_of_the_ions'_permittivity": {"r²SCAN+rVV10": [0.45, 0.45, 0.68], "PBEsol": [0.48, 0.48, 0.11], "LDA": [0.44, 0.44, 0.59]}, "the_cell's_lowest_and_highest_optical_vibration_per_cm": {"PBEsol": [58, 808]}, "gap_eV": {"r²SCAN+rVV10": 3.0, "PBEsol": 2.62, "LDA": 2.59, "HSE06": 4.24, "dielectric-dependent hybrid": 4.3}, "dielectric-dependent_hybrid's_share_of_exact_exchange": 0.178, "space_group": {"r²SCAN+rVV10": "Imm2, with a polar distortion", "PBEsol": "Imm2, with a polar distortion", "LDA": "Imm2, with a polar distortion"}, "a_b_c_A": {"r²SCAN+rVV10": [4.75, 4.75, 3.117], "PBEsol": [4.76, 4.76, 3.111], "LDA": [4.718, 4.718, 3.09]}, "angles_deg": {"r²SCAN+rVV10": [90.0, 90.0, 90.7], "PBEsol": [90.0, 90.0, 90.8], "LDA": [90.0, 90.0, 90.6]}, "volume_per_formula_unit_A3": {"r²SCAN+rVV10": 35.16, "PBEsol": 35.23, "LDA": 34.4}, "mean_polar_shift_of_Ti_along_a_b_c_A": {"r²SCAN+rVV10": [-0.097, 0.097, 0.0], "PBEsol": [-0.106, 0.106, 0.0], "LDA": [-0.091, 0.091, 0.0]}, "polarisation_of_the_ions'_shifts_by_formal_charges_uC_per_cm2": {"r²SCAN+rVV10": 9.5, "PBEsol": 10.4, "LDA": 8.9}, "what_explains_them_in_r²SCAN+rVV10": {"by_element": {"Hf": {"mean_bond_A": 2.074, "shortest_bond_A": 2.04, "coordination": 6.0, "largest_shift_A": 0.06, "mean_PBEsol_born_charge_along_a_b_c_e": [5.57, 5.57, 6.57]}, "Ti": {"mean_bond_A": 1.957, "shortest_bond_A": 1.852, "coordination": 5.6, "largest_shift_A": 0.22, "mean_PBEsol_born_charge_along_a_b_c_e": [5.44, 5.44, 6.75]}, "O": {"largest_shift_A": 0.11, "mean_PBEsol_born_charge_along_a_b_c_e": [-2.76, -2.76, -3.32]}}, "framework's_bonds": {"ideal": 48, "lost": 0, "new": 0}, "valence_edge": {"over_the_mean_potential_at_the_oxygen_cores_eV": 122.39, "elements'_shares": {"O": 0.99}}, "conduction_edge": {"over_the_mean_potential_at_the_oxygen_cores_eV": 125.39, "elements'_shares": {"Ti": 0.82, "Hf": 0.09, "O": 0.09}}}, "changes": {"from": "rutile TiO₂, stress-free", "1000 over the mean static permittivity": {"r²SCAN+rVV10": 20.4, "PBEsol": 19.3, "LDA": 18.9, "methods_agree_on_the_sign": "yes"}, "the permittivity between fields of ±1 MV/cm along the most polarisable axis": {"r²SCAN+rVV10": -255.0, "PBEsol": -361.4, "LDA": -223.1, "methods_agree_on_the_sign": "yes"}, "the gap, in eV": {"r²SCAN+rVV10": 0.79, "PBEsol": 0.75, "LDA": 0.75, "HSE06": 0.84, "dielectric-dependent hybrid": 1.3, "methods_agree_on_the_sign": "yes"}}, "r²SCAN+rVV10_structure": {"cell_A": [[4.722, 4.722, 0.0], [4.778, -4.778, 0.0], [-4.75, 0.028, -6.234]], "fractional_positions": {"Hf": "0.3750 0.8800 0.7500; 0.1210 0.6190 0.2420; 0.2477 0.2531 0.4954; 0.6290 0.1271 0.2580; 0.5023 0.5077 0.0046", "Ti": "0.8750 0.3447 0.7500; 0.9964 0.9850 0.9928; 0.7536 0.7422 0.5072", "O": "0.3750 0.1820 0.7500; 0.3750 0.5751 0.7500; 0.0446 0.7504 0.4958; 0.4513 0.7504 0.4958; 0.1172 0.3108 0.2344; 0.1164 0.9264 0.2328; 0.1827 0.4916 0.9822; 0.8750 0.0706 0.7500; 0.8750 0.6943 0.7500; 0.5673 0.2594 0.5178; 0.9505 0.2594 0.5178; 0.6336 0.4435 0.2672; 0.2987 0.0046 0.0042; 0.7054 0.0046 0.0042; 0.6328 0.8264 0.2656; 0.7995 0.4916 0.9822"}}, "notes_on_the_results": {"doubts": ["In r²SCAN+rVV10, PBEsol and the LDA the cell is polar, so its permittivity may be a frozen ferroelectric's, and far from that at room temperature."]}, "run_times": ["a search with the learned potential PET-MAD, 5 runs (24 atoms): 64 to 105 s each on 16 vCPUs (AMD EPYC, Intel Xeon).", "PBEsol relaxation in VASP, 10 runs (24 atoms): 50 to 458 s each on 16 vCPUs (AMD EPYC, Intel Xeon).", "PBEsol forces on displaced atoms in VASP, 7 runs (24 atoms): 816 to 1,568 s each on 16 vCPUs (AMD EPYC, Intel Xeon).", "r²SCAN+rVV10 relaxation in VASP, 5 runs (24 atoms): 284 to 1,139 s each on 16 vCPUs (AMD EPYC).", "PBEsol permittivity and Born charges by perturbation theory in VASP, 3 runs (24 atoms): 609 to 2,246 s each on 16 vCPUs (AMD EPYC).", "r²SCAN+rVV10 forces on displaced atoms in VASP, 7 runs (24 atoms): 485 to 1,341 s each on 16 vCPUs (AMD EPYC, Intel Xeon).", "r²SCAN+rVV10 relaxation under constant forces in VASP (24 atoms): 819 s on 16 vCPUs (AMD EPYC).", "r²SCAN+rVV10 levels on a fine mesh in VASP (24 atoms): 747 s on 16 vCPUs (AMD EPYC).", "PBEsol relaxation under constant forces in VASP (24 atoms): 335 s on 16 vCPUs (AMD EPYC).", "PBEsol levels on a fine mesh in VASP, 6 runs (24 atoms): 272 to 753 s each on 16 vCPUs (AMD EPYC).", "LDA relaxation in VASP, 5 runs (24 atoms): 72 to 840 s each on 16 vCPUs (AMD EPYC, Intel Xeon).", "LDA forces on displaced atoms in VASP, 3 runs (24 atoms): 150 to 1,244 s each on 16 vCPUs (AMD EPYC, Intel Xeon).", "LDA permittivity and Born charges by perturbation theory in VASP (24 atoms): 879 s on 16 vCPUs (AMD EPYC).", "LDA relaxation under constant forces in VASP (24 atoms): 321 s on 16 vCPUs (AMD EPYC).", "LDA levels on a fine mesh in VASP (24 atoms): 284 s on 16 vCPUs (AMD EPYC).", "HSE06 single point in VASP, 5 runs (24 atoms): 637 to 997 s each on 32 vCPUs (AMD EPYC, Intel Xeon).", "dielectric-dependent hybrid single point in VASP (24 atoms): 847 s on 32 vCPUs (Intel Xeon)."]}